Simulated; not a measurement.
{"formula": "InHfRuO6", "space_group": "P4_2nm", "property": "magnetic ground state among collinear orders", "method": {"name": "r²SCAN", "program": "dft", "known_error": "On insulators without a U in our tests, it told rightly whether a magnet has a net moment or is an antiferromagnet in 124 of 135, missed measured ordered moments by 0.4 μB on average, and gave an order to 9 of 22 that really have none. Its competing phases and elements may have used any of our builds. Put on one zero, their energies agreed within 0.13 meV per atom in nine of ten, but about one magnetic run in fifty ended in another state."}, "notes": ["The moments are spins alone, and a site's is that within a sphere whose radius is about 0.4 of its atom's shortest bond. That holds only a third to three quarters of a 4d or 5d ion's spin.", "A label such as O1 counts that element's sites, in the structure's order.", "The values with spin–orbit coupling rest on a further run, with no atom moved and the spins started along c. All the others leave it out.", "The magnetic orders were compared without spin–orbit coupling, which is strong on Ru, and can change which is lowest."], "caution": "Some of these results are doubtful; see the notes after them.", "structure": {"cell": {"a": 4.781, "c": 9.498}, "sites": [["In", "2a", 0, 0, 0], ["Hf", "2a", 0, 0, 0.3314], ["Ru", "2a", 0, 0, 0.6657], ["O", "4c", 0.1851, 0.1851, 0.5073], ["O", "4c", 0.1933, 0.1933, 0.8178], ["O", "4c", 0.2111, 0.2111, 0.1726]], "relaxed_in": "r²SCAN", "starting_structure": "a calculated one from the Alexandria database"}, "values": {"magnetic_order": "antiferromagnetic", "kind_of_order_is_decided_in_this_method": true, "net_moment_μB_per_formula_unit": 0.0, "site_moments_μB": {"Ru": [1.59, -1.59], "O1": [0.11, -0.11], "O2": [0.08, -0.08], "O3": [0.09, -0.09]}, "with_spin_orbit": {"sizes_of_spin_moments_μB": {"Ru": 1.59}}, "without_it_on_the_same_k_points": {"sizes_of_spin_moments_μB": {"Ru": 1.59}}, "list_of_orders": [{"order": "the ground state's order (spins opposed in all of the Ru–Ru pairs at 4.78 Å and half at 5.83 Å)", "energy_meV_per_magnetic_atom": -26}, {"order": "spins opposed in half of the Ru–Ru pairs at 4.78 Å and half at 5.83 Å", "energy_meV_per_magnetic_atom": -15.9}, {"order": "spins opposed in none of the Ru–Ru pairs at 4.78 Å and all at 5.83 Å", "energy_meV_per_magnetic_atom": -5.8}, {"order": "spins opposed in none of the Ru–Ru pairs at 4.78 Å and half at 5.83 Å", "energy_meV_per_magnetic_atom": -3.1}, {"order": "parallel spins", "energy_meV_per_magnetic_atom": 0}]}, "ground_state": {"method": "r²SCAN", "program": "dft", "energy_above_hull_meV_per_atom": 42}, "notes_on_the_results": {"notes": ["By their coarse meshes of k-points, the list's energies can be several meV off.", "Spins are opposed in all of the Ru–Ru pairs at 4.78 Å and in half at 5.83 Å. The spins form (111) layers 1.6 Å apart, two up and two down.", "This is the lowest state found from eight collinear starts. The list's distances and energies, per Ru, are from rougher runs with fewer k-points, on the structure relaxed from parallel spins. With the two compared states relaxed and with the full k-points, this state lies 26 meV per Ru below parallel spins. The list leaves out the state without moments, which lies at +854.", "Without a U, the gap in r²SCAN of a compound with moments on an open d shell can be several times too narrow."]}}